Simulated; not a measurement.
{"formula": "BiSCl", "space_group": "Pnma", "property": "orbital make-up of the electronic states", "method": {"name": "r²SCAN+rVV10, with Löwdin's projections of the states", "program": "our DFT code", "known_error": "In our tests on 61 crystals, our DFT code and VASP agreed within 0.05 eV on a centre and 1 point on a share nine times in ten, but another choice of orbitals often changes a share by 10 to 60% of itself, and typically moves a centre by 0.1 eV, or by 0.3 for an early metal's d and 0.7 for a metal's p."}, "notes": ["Our DFT code projects the states on free atoms' orbitals, made orthogonal by Löwdin's method, and our own script averages over energy, so counts and shares are approximate.", "A shell's centre is the mean energy of the middle 80% of its filled states, over all its element's atoms, and its marks are the means around their 10% and 90% points. Its count includes its share of the bonds, so a formally empty shell has one too.", "Energies are from the valence-band top, and states are counted down to −17 eV. A shell may have gaps between its marks, so its centre is a mean and needn't be a level. Weight in a distant band can pull a mark far out, and the centre too.", "The shares of the highest filled and the lowest empty state are means over any states that are degenerate with them. Those within 0.3 eV can differ, since a flatter band nearby can outweigh that state.", "The rest of the states lies in shells that aren't named, such as most elements' outer s, or in no orbital, as between the atoms.", "These states are calculated without spin–orbit coupling, which would split Bi 6p.", "The remaining notes are on the crystal's structure and ground state.", "A crystal with this formula and space group has been made, but this one began from another, predicted structure, and needn't have the same arrangement of atoms.", "Without spin–orbit coupling, the gap in r²SCAN+rVV10 of a compound of Pb, Bi or Po can be far wider than the real one, as it is in PbTe and Bi₂Te₃.", "With spin–orbit coupling a gap in r²SCAN+rVV10 is usually too narrow, so it needn't be nearer the real one than the gap without."], "caution": "The crystal's structure or ground state is in some doubt; see the notes after the results.", "structure": {"cell": {"a": 10.627, "b": 4.066, "c": 7.447}, "sites": [["Bi", "4c", 0.1464, 0.25, 0.1012], ["S", "4c", 0.3962, 0.25, 0.3662], ["Cl", "4c", 0.3823, 0.25, 0.8767]], "relaxed_in": "r²SCAN+rVV10", "starting_structure": "a calculated one from the Open Quantum Materials Database"}, "values": {"filled_shells": {"Bi 6s": {"electrons_per_atom": 2.0, "centre_eV": -9.46, "lower_mark_eV": -13.2, "upper_mark_eV": -2.8}, "Bi 6p": {"electrons_per_atom": 2.0, "centre_eV": null, "lower_mark_eV": null, "upper_mark_eV": -1.3}, "S 3p": {"electrons_per_atom": 4.6, "centre_eV": -1.79, "lower_mark_eV": -4.8, "upper_mark_eV": -0.4}, "Cl 3p": {"electrons_per_atom": 5.5, "centre_eV": -2.19, "lower_mark_eV": -3.8, "upper_mark_eV": -0.9}}, "shares_within_0.3_eV_of_the_valence_band_top_percent": {"S 3p": 73, "Cl 3p": 11, "Bi 6s": 10, "Bi 6p": 5, "the rest": 2}, "shares_within_0.3_eV_of_the_conduction_band_bottom_percent": {"Bi 6p": 72, "S 3p": 11, "Cl 3p": 5, "Bi 6s": 1, "the rest": 11}, "shares_of_the_highest_filled_state_percent": {"S 3p": 77, "Bi 6s": 11, "Cl 3p": 8, "Bi 6p": 3, "the rest": 2}, "shares_of_the_lowest_empty_state_percent": {"Bi 6p": 74, "S 3p": 9, "Cl 3p": 5, "Bi 6s": 1, "the rest": 11}}, "ground_state": {"method": "r²SCAN+rVV10", "program": "our DFT code", "energy_above_hull_meV_per_atom": 8, "magnetic_order": "none"}, "notes_on_the_results": {"notes": ["Part of Bi 6p lies far down, among the s bands, which pull its lower mark down to −12.5 eV, and can pull its centre too, which comes out at −4.00 eV, so neither is given as a value.", "The remaining notes are on the crystal's structure and ground state.", "The crystal's relaxation moved far from the starting structure.", "The crystal lies 8 meV per atom above another structure of this formula, a measured one (COD 8103601) in space group Pnma too but with its atoms arranged differently."]}, "run_times": {"this_property": ["Our DFT code, r²SCAN+rVV10 single point with density of states (12 atoms, 72 k-points, 672-point k-mesh for the density of states): 39 s on 16 vCPUs (Intel Xeon)."]}}